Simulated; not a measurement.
{"formula": "Cd(VO)2(PO4)2", "space_group": "P2_1/c", "property": "refractive index and optical absorption", "method": {"name": "r²SCAN+U by independent particles, moved to HSE06's gap, without excitons, local fields, phonons or spin–orbit coupling", "program": "dft", "known_error": "We have no test on magnets, and in our tests on 54 other crystals with direct gaps over 1.2 eV, it missed the refractive index measured below the gap by 3% on average."}, "notes": ["In a magnet one shift for all transitions is crude, and those within an ion's own shell, which colour many such crystals, are missing.", "The onsets share the error of HSE06's gap. In our tests on seven magnetic oxides of Ti or V, HSE06's gap was 0.9 to 2.2 eV wider than the measured one.", "Coordinates of k are in the reciprocal axes of the conventional cell.", "The remaining notes are on the crystal's structure and ground state.", "r²SCAN+U can choose the wrong magnetic order, or give one to a crystal that really has none.", "A U can give moments to a compound with one d electron that really has none, as it does the metal SrVO₃, and VO₂, whose ions really pair."], "caution": "The crystal's structure or ground state is in some doubt; see the notes after the results.", "structure": {"cell": {"a": 5.179, "b": 7.963, "c": 17.224, "beta": 92.83}, "sites": [["Cd", "4e", 0.0944, 0.2239, 0.1829], ["V", "4e", 0.1583, 0.6258, 0.569], ["V", "4e", 0.457, 0.0332, 0.3518], ["P", "4e", 0.3348, 0.0628, 0.8151], ["P", "4e", 0.3595, 0.2323, 0.5154], ["O", "4e", 0.0949, 0.0109, 0.8596], ["O", "4e", 0.1353, 0.1371, 0.0111], ["O", "4e", 0.2051, 0.6951, 0.1103], ["O", "4e", 0.2321, 0.5926, 0.8171], ["O", "4e", 0.3016, 0.5203, 0.2352], ["O", "4e", 0.3225, 0.2452, 0.3002], ["O", "4e", 0.3257, 0.106, 0.4496], ["O", "4e", 0.3278, 0.1437, 0.5951], ["O", "4e", 0.3828, 0.6771, 0.4847], ["O", "4e", 0.4141, 0.5078, 0.642]], "relaxed_in": "r²SCAN+U (U = 1 eV on V)", "starting_structure": "a measured one from the Crystallography Open Database"}, "values": {"refractive_index_at_long_wavelengths": 1.85, "electronic_permittivity": 3.42, "refractive_index_at_589_nm": 1.88, "refractive_index_at_589_nm_by_polarisation": {"at 43° from c": 1.81, "at 46° from a": 1.9, "along b": 1.94}, "birefringence_at_long_wavelengths": 0.119, "birefringence_at_589_nm": 0.129, "abbe_number": 36, "onset_of_direct_absorption_at_1_per_μm_eV": 3.71, "onset_above_band_gap_eV": 0.15, "onset_of_direct_absorption_at_10_per_μm_eV": 5.53, "direct_absorption_at_589_nm_per_μm": 0, "efficiency_of_an_ideal_solar_cell_0.5_μm_thick_by_direct_absorption_percent": 0.6}, "ground_state": {"method": "r²SCAN+U", "program": "dft", "energy_above_hull_meV_per_atom": 0, "magnetic_order": "ferromagnetic", "kind_of_order_is_decided_in_this_method": false}, "notes_on_the_results": {"notes": ["Every transition is moved up by 1.64 eV, which makes the least direct gap 3.56 eV, as in HSE06. That is also its band gap, to within 0.02 eV.", "The transition across r²SCAN+U's least direct gap, at the zone-boundary point k = (0.5, 0, 0), is forbidden or nearly so: its Kane energy 2|p|²/m is under 0.01 eV. The first transition at that point whose mean Kane energy is 1 eV or more lies 2.82 eV higher.", "Some polarisation reaches 1 per μm at 3.64 eV, and at 3.76 eV all of them do, a spread of 0.12 eV. The first polarisation lies at 22° from c and the last at 4° from a, 74° apart.", "Up to 11 eV, the mean ε₂, smoothed by 0.1 eV, has peaks of 0.16 at 4.0 eV and 4.2 at 7.8 eV.", "The remaining notes are on the crystal's structure and ground state.", "The magnetic order is undecided, since the lowest states are too close to rank with confidence.", "The gap depends on the order: in r²SCAN+U and on the same k-points, another state, with opposed spins and no net moment, has a gap that is 0.17 eV wider."]}, "run_times": {"this_property": ["HSE06 single point with band energies (60 atoms, 12 k-points, bands at 6 k-points, spin-polarised): 2.1 min on 32 vCPUs (AMD EPYC).", "r²SCAN+U single point with independent-particle optics (60 atoms, 64 k-points, 437 bands, k·p interpolation between the k-points, spin-polarised): 8.3 min on 16 vCPUs (Intel Xeon).", "r²SCAN+U single point with independent-particle optics (60 atoms, 64 k-points, 1 k-point for the optics, 121 empty bands, spin-polarised): 6.5 min on 16 vCPUs (Intel Xeon).", "Together these used 5.1 vCPU-hours."]}}